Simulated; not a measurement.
{"formula": "ScCrNbO6", "space_group": "P-31c", "property": "magnetic ordering temperature, exchange couplings and magnons", "method": {"name": "r²SCAN+U (U = 1 eV on Cr) fit to collinear orders' energies, with a classical Monte Carlo", "program": "The DFT code and UppASD 6.0.2", "known_error": "On oxides and fluorides with a U it was mostly too low, and came within a quarter of the measured ordering temperature for 7 of 9 in our first test but only 1 of 11 in a second, where it gave 0.1 to 2 times the measured one, and it was far too high for a ferromagnetic iodide."}, "notes": ["The couplings are from the energies of collinear orders, with the relaxed crystal held. 11 runs were made, in cells of up to 36 atoms. The k-meshes have 48 to 144 points.", "The Curie–Weiss temperature is much rougher than an ordering temperature, and can have the wrong sign where couplings compete.", "A coupling's neighbours are the number of such pairs that an atom of its first site has, on average.", "With the same couplings, quantum spins S would have mean-field and Curie–Weiss temperatures (S + 1)/S times as large as these classical ones.", "With a U the couplings and magnons may still be too strong. Classical spins order too low, which can hide that in the temperature.", "The remaining notes are on the crystal's structure and ground state.", "r²SCAN+U can choose the wrong magnetic order, or give one to a crystal that really has none."], "values": {"curie_temperature_K": 41, "mean_field_temperature_K": 52, "curie_weiss_temperature_K": 52, "model_keeps_the_order": true, "magnon_bandwidth_meV": 18, "spin_wave_stiffness_meV_Å2": 60, "exchange_stiffness_pJ_per_m": 0.48, "mean_spins_with_what_they_induce_μB": {"Cr": 2.0}, "chief_couplings": [{"pair": "Cr–Cr", "distance_Å": 5.03, "neighbours": 6, "J_meV": 0.97}, {"pair": "Cr–Cr", "distance_Å": 5.4, "neighbours": 6, "J_meV": 1.27}, {"pair": "Cr–Cr", "distance_Å": 7.38, "neighbours": 6, "J_meV": -0.01}]}, "structure": {"cell": {"a": 5.031, "c": 9.1}, "sites": [["Sc", "2b", 0, 0, 0], ["Cr", "2c", "1/3", "2/3", 0.25], ["Nb", "2d", "2/3", "1/3", 0.25], ["O", "12i", 0.0105, 0.3538, 0.1343]], "relaxed_in": "r²SCAN+U (U = 1 eV on Cr)", "starting_structure": "a calculated one from the Alexandria database"}, "ground_state": {"method": "r²SCAN+U", "program": "dft", "energy_above_hull_meV_per_atom": 104, "magnetic_order": "ferromagnetic"}, "notes_on_the_results": {"notes": ["They are fitted to E = −Σ J e·e over pairs of unit vectors, so a positive J favours parallel spins. There are 4 couplings, out to 9.1 Å, which take in those of longer bonds. Of the couplings, 1 is too small to tell from none, and taken as none. The fit has no separate term for 3 bonds within that reach, the shortest at 8.71 Å, so their couplings are either missing or taken in by others. The fit misses the energies by 0.03 meV per spin, where those energies span 9.0 meV per spin.", "All of one atom's couplings add up to: Cr +13.4 meV.", "In the model this order is stable against every small turn, so no spiral, canting or other order lies lower.", "The magnons are from linear spin-wave theory without anisotropy. Their stiffness is the geometric mean of three principal values that run from 52 to 78 meV Å².", "The remaining notes are on the crystal's structure and ground state.", "In our tests on oxides of tetravalent or pentavalent Cr, so narrow a gap in r²SCAN with a U was typically a quarter of HSE06's. So it may be several times too narrow, though the only one that we could set against measurement was too wide."]}, "run_times": {"this_property": ["r²SCAN+U single point, 2 runs (18 atoms, 144 k-points, spin-polarised): 20 to 29 s each on 4 vCPUs (AMD EPYC).", "r²SCAN+U single point, 9 runs (36 atoms, spin-polarised): from 15 s (75 k-points) to 49 s (54 k-points) on 16 vCPUs (AMD EPYC), summing to 3.9 min.", "UppASD, classical Heisenberg Monte Carlo temperature scan with the model's ground state and spin waves (2 spins and 18 couplings per cell, supercells of some thousands of spins): 20 s on 16 vCPUs (AMD EPYC).", "Together these used 71 vCPU-minutes."]}}